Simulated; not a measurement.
{"formula": "BaOs2F12", "space_group": "P-1", "property": "Mössbauer parameters", "of": {"nucleus": "189Os"}, "method": {"name": "r²SCAN+rVV10", "program": "dft", "known_error": "These runs use the DFT code's usual PAW data, as the ground state did."}, "notes": ["The parameters are for atoms at rest. Velocities are for the γ ray of 36.2 keV. The coupling is eQVzz, for the ground level's tabulated quadrupole moment Q of +860 mb (Stone, IAEA, INDC(NDS)-0833, 2021).", "The hyperfine field rests on the calculated magnetic order, leaves out its orbital and dipolar parts, which can be as large, and isn't given as a value. It has hardly been tested at this nucleus, and may be several times off.", "The isomer shift is against a source of ¹⁸⁹Ir, from the density at the nucleus by a straight line that is fitted to the measured shifts of 5 sites. So few sites, none of them in an alloy, make the known error itself unsure, and three of them are complex ions, which we calculated in salts of our own choice. We haven't compared this nucleus's calculated couplings with measured ones.", "Spin–orbit coupling is left out, which can move the gradients at and beside Os. In our tests it moved some heavy elements' by next to nothing, and Bi's in Bi₂Se₃ by over half.", "The gradients are those of the magnetic state, whose order, uneven filling of the orbitals or slight distortion can give a site a gradient or an asymmetry that the structure's symmetry forbids.", "The gradient at Os depends on how its open d shell is filled, which spin–orbit coupling, left out here, can change. In our tests on four salts of Fe with nearly degenerate d orbitals, the splittings were mostly 1.6 to 3 times too large.", "The remaining notes are on the crystal's structure and ground state.", "Without a U, the gap in r²SCAN+rVV10 of a compound with moments on an open d shell can be several times too narrow.", "With spin–orbit coupling a gap in r²SCAN+rVV10 is usually too narrow, so it needn't be nearer the real one than the gap without.", "The magnetic orders were compared without spin–orbit coupling, which is strong on Os, and can change which is lowest.", "r²SCAN+rVV10 can choose the wrong magnetic order, or give one to a crystal that really has none."], "structure": {"cell": {"a": 4.885, "b": 4.893, "c": 8.871, "alpha": 101.99, "beta": 92.09, "gamma": 97.3}, "sites": [["Ba", "1a", 0, 0, 0], ["Os", "2i", 0.3971, 0.3132, 0.7238], ["F", "2i", 0.1118, 0.4643, 0.8498], ["F", "2i", 0.1689, 0.9633, 0.6983], ["F", "2i", 0.2419, 0.3976, 0.55], ["F", "2i", 0.3204, 0.8436, 0.3801], ["F", "2i", 0.38, 0.3298, 0.2227], ["F", "2i", 0.4617, 0.7792, 0.0878]], "relaxed_in": "r²SCAN+rVV10", "starting_structure": "a calculated one from the Open Quantum Materials Database"}, "values": {"sites": {"Os": {"isomer_shift_mm_per_s": 0.24, "quadrupole_coupling_mm_per_s": -1.88, "Vzz_1e21_V_per_m2": -2.64, "asymmetry": 0.66, "Vzz_axis": "at 45° to its shortest bond (to F)", "contact_hyperfine_field_T": null}}}, "ground_state": {"method": "r²SCAN+rVV10", "program": "dft", "energy_above_hull_meV_per_atom": 0, "magnetic_order": "antiferromagnetic"}, "notes_on_the_results": {"notes": ["At Os the calculation gives a contact hyperfine field of size 133.7 T.", "By Löwdin's projections in the DFT code, Os's d orbitals hold 5.37 electrons, and dxy + dx²−y² − (dxz + dyz)/2 − dz² is +0.01, with z along the axis of Vzz. These counts move charge from anions to cations, so they compare only between sites with like neighbours, and to about 0.03 electron. A positive imbalance makes Vzz more positive, but uneven p orbitals, which aren't counted, often outweigh it.", "The remaining notes are on the crystal's structure and ground state.", "The crystal's relaxation began in space group P1 with 15 atoms in the primitive cell, and ended within 0.03 Å of the higher symmetry of space group P-1."]}, "run_times": {"this_property": ["r²SCAN+rVV10 single point with electric field gradients (30 atoms, 96 k-points, spin-polarised): 42 s on 16 vCPUs (Intel Xeon).", "r²SCAN+rVV10 single point (30 atoms, 96 k-points, spin-polarised): 2.0 min on 16 vCPUs (Intel Xeon).", "Together these used 44 vCPU-minutes."]}}